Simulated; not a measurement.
{"formula": "C13H11BrO2", "space_group": "P2_1", "property": "band gap under pressure", "method": {"name": "r²SCAN+rVV10, from cells of slightly less and more volume with the shape and atoms relaxed, at 0 K", "program": "dft", "known_error": "In our tests of r²SCAN on nine mostly stiff crystals without moments, the gap's dE/d ln V was on average 1.0 eV from the measured one and its dE/dP 7 meV per GPa, though a soft crystal's error per GPa can be many times that."}, "notes": ["Its molecules, chains or layers are only weakly bound to one another, so the modulus, and any slope per GPa, is rough.", "The remaining notes are on the crystal's structure and ground state.", "In a crystal of molecules, the gap in r²SCAN+rVV10 was typically 35 to 45% narrower than by G₀W₀ in our tests."], "caution": "Some of these results are doubtful; see the notes after them.", "structure": {"cell": {"a": 7.437, "b": 6.565, "c": 10.635, "beta": 93.07}, "sites": [["C", "2a", 0.0395, 0.0017, 0.3532], ["C", "2a", 0.0413, 0.9741, 0.4905], ["C", "2a", 0.0562, 0.0108, 0.0921], ["C", "2a", 0.0667, 0.0177, 0.9623], ["C", "2a", 0.0894, 0.5202, 0.115], ["C", "2a", 0.1132, 0.4747, 0.7194], ["C", "2a", 0.1124, 0.5, 0.8534], ["C", "2a", 0.2054, 0.0741, 0.2914], ["C", "2a", 0.2223, 0.9522, 0.5603], ["C", "2a", 0.2554, 0.5101, 0.0608], ["C", "2a", 0.2698, 0.4986, 0.9322], ["C", "2a", 0.3743, 0.0655, 0.4992], ["C", "2a", 0.379, 0.0098, 0.3605], ["H", "2a", 0.0824, 0.531, 0.2164], ["H", "2a", 0.1981, 0.0232, 0.9234], ["H", "2a", 0.2006, 0.241, 0.2869], ["H", "2a", 0.207, -0.0027, 0.6582], ["H", "2a", 0.2362, 0.4283, 0.6767], ["H", "2a", 0.2508, 0.7877, 0.5607], ["H", "2a", 0.3536, 0.2298, 0.508], ["H", "2a", 0.4003, 0.4869, 0.8919], ["H", "2a", 0.3957, 0.8453, 0.3491], ["H", "2a", 0.4906, 0.0862, 0.317], ["H", "2a", 0.5033, 0.029, 0.548], ["O", "2a", 0.0991, 0.4656, 0.4536], ["O", "2a", 0.2115, 0.9992, 0.1638], ["Br", "2a", 0.4676, 0.5045, 0.1688]], "relaxed_in": "r²SCAN+rVV10", "starting_structure": "a measured one from the Crystallography Open Database"}, "values": {"gap_slope_with_pressure_meV_per_GPa": -56.0, "gap_slope_with_log_volume_eV": 0.7, "least_direct_gap_slope_with_log_volume_eV": 0.74, "hydrostatic_bulk_modulus_GPa": 12.5}, "ground_state": {"method": "r²SCAN+rVV10", "program": "dft", "energy_above_hull_meV_per_atom": 214, "band_gap_eV": 2.14, "magnetic_order": "none"}, "notes_on_the_results": {"notes": ["With 2% less and more volume (steps of 0.02 in ln V), and the shape and atoms relaxed, the pressure changes by +0.27 and −0.23 GPa, which is a bulk modulus of 12.5 GPa. Each 1% of volume changes a by 0.29%, b by 0.50% and c by 0.23%, and the angles too.", "The r²SCAN+rVV10 gap changes by −14 meV when squeezed and by +14 meV when stretched, so dE/d ln V is 0.70 eV and dE/dP is −56.0 meV per GPa.", "The least direct gap changes by −15 meV when squeezed and by +14 meV when stretched, so its dE/d ln V is 0.74 eV and its dE/dP is −59.5 meV per GPa.", "A slope of under 1 eV in the volume is within the method's error, so even its sign is unsure.", "The remaining notes are on the crystal's structure and ground state.", "Its volume ends 7% smaller than in the measured structure from which it began. The calculation leaves out thermal and zero-point expansion."]}, "run_times": {"this_property": ["r²SCAN+rVV10 relaxation in a fixed cell, 9 runs (54 atoms, 80 k-points): from 56 s (4 steps) to 2.2 min (10 steps) on 16 vCPUs (Intel Xeon), summing to 13 min.", "r²SCAN+rVV10 single point with band energies, 3 runs (54 atoms, 18 k-points, bands at 40 k-points): 20 to 28 s each on 16 vCPUs (Intel Xeon), summing to 72 s.", "Together these used 3.8 vCPU-hours."]}}